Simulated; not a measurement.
{"formula": "Cs2ZnGe3Te8", "space_group": "P2_12_12_1", "property": "the gap and the moments in a hybrid functional", "method": {"name": "a hybrid functional, starting from the crystal as relaxed in r²SCAN+rVV10", "program": "dft", "settings": {"hybrid": "r2SCANh"}, "run_in": "r²SCANh", "as_run": ["The DFT code calculated the crystal as relaxed in r²SCAN+rVV10, with no atom moved, in r²SCANh, which has 10% exact exchange at every range, with the rest of exchange and correlation from r²SCAN."], "in_general": "Bands and any moments are made self-consistent in the hybrid from the ground state's magnetic order, with atoms held and without spin–orbit coupling. The less a crystal screens, the more exact exchange it needs. In our tests against 125 nonmagnetic solids' measured gaps, HSE06 was mostly nearer where PBE0 gave under 5 eV, which averaged 0.5 too wide. PBE0 was nearer above. Beyond 6.5 eV both fell short. The DFT code gives the levels and the moments, and our own scripts find the band edges among them.", "caveats": ["Spin–orbit coupling, which is left out, may narrow this gap. In our tests on 257 tellurides, pooled over methods from PBE and r²SCAN to hybrids and G₀W₀, it took 0.2 eV off the gap in the median, and up to 0.6."]}, "notes": ["The DFT code calculated the crystal as relaxed in r²SCAN+rVV10, with no atom moved, in r²SCANh, which has 10% exact exchange at every range, with the rest of exchange and correlation from r²SCAN."], "structure": {"cell": {"a": 8.167, "b": 13.139, "c": 18.851}, "sites": [["Cs", "4a", 0.2468, 0.1125, 0.4496], ["Cs", "4a", 0.2441, 0.8185, 0.3498], ["Zn", "4a", 0.0108, 0.0013, 0.1546], ["Ge", "4a", 0.0025, 0.5132, 0.8475], ["Ge", "4a", 0.2345, 0.5695, 0.5183], ["Ge", "4a", 0.2429, 0.5585, 0.1755], ["Te", "4a", 0.0082, 0.8827, 0.5462], ["Te", "4a", 0.0128, 0.8873, 0.7615], ["Te", "4a", 0.021, 0.1212, 0.2679], ["Te", "4a", 0.0307, 0.1238, 0.0428], ["Te", "4a", 0.238, 0.3732, 0.5445], ["Te", "4a", 0.2403, 0.3745, 0.3427], ["Te", "4a", 0.2454, 0.1335, 0.6527], ["Te", "4a", 0.2489, 0.3625, 0.1494]], "relaxed_in": "r²SCAN+rVV10", "starting_structure": "a measured one from the Crystallography Open Database"}, "values": {"band_gap_by_r²SCANh_in_eV": 1.19}, "notes_on_the_results": {"notes": ["Band gap (r²SCANh): 1.19 eV, indirect, from Γ to a point near k = (0, 0.33, 0). At their nearest, the two edges' k-points lie 0.16 Å⁻¹ apart. The least direct gap is 1.21 eV, at a point near k = (0, 0.28, 0). Spin–orbit coupling, which is left out, may narrow this gap. In our tests on 257 tellurides, pooled over methods from PBE and r²SCAN to hybrids and G₀W₀, it took 0.2 eV off the gap in the median, and up to 0.6. r²SCAN+rVV10's own gap is 0.72 eV, and its least direct gap is 0.74 eV. Here k is in the reciprocal axes of the conventional cell."]}, "run_times": {"this_calculation": ["r²SCANh single point (56 atoms, 4 k-points): 1.7 min on 32 vCPUs (AMD EPYC).", "r²SCANh single point with band energies (56 atoms, 4 k-points, bands at 3 k-points): 4.5 min on 32 vCPUs (AMD EPYC).", "Together these used 3.3 vCPU-hours."]}}